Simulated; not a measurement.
{"formula": "Y3Ir7Si4", "space_group": "C2/m", "property": "Mössbauer parameters", "of": {"nucleus": "193Ir"}, "method": {"name": "r²SCAN", "program": "dft", "known_error": "These runs use's own PAW data, which differ from the ground state's."}, "notes": ["Spin–orbit coupling is left out, which can move the gradients at and beside Ir. In our tests it moved some heavy elements' by next to nothing, and Bi's in Bi₂Se₃ by over half."], "structure": {"cell": {"a": 14.998, "b": 4.002, "c": 9.182, "beta": 124.49}, "sites": [["Y", "2a", 0, 0, 0], ["Y", "4i", 0.3273, 0, 0.3308], ["Ir", "2c", 0, 0, 0.5], ["Ir", "4i", 0.1629, 0, 0.4214], ["Ir", "4i", 0.3057, 0, 0.9548], ["Ir", "4i", 0.4953, 0, 0.7258], ["Si", "4i", 0.1139, 0, 0.834], ["Si", "4i", 0.3325, 0, 0.7193]], "relaxed_in": "r²SCAN", "starting_structure": "a calculated one from the Alexandria database"}, "values": {"sites": {"Ir1": {"isomer_shift_mm_per_s": 0.2, "quadrupole_splitting_mm_per_s": 2.63, "Vzz_1e21_V_per_m2": 16.1, "asymmetry": 0.6, "Vzz_axis": "at 68° to its shortest bond (to Si)"}, "Ir2": {"isomer_shift_mm_per_s": 0.09, "quadrupole_splitting_mm_per_s": 2.3, "Vzz_1e21_V_per_m2": 14.2, "asymmetry": 0.56, "Vzz_axis": "at 57° to its shortest bond (to Si)"}, "Ir3": {"isomer_shift_mm_per_s": 0.12, "quadrupole_splitting_mm_per_s": -3.06, "Vzz_1e21_V_per_m2": -19.3, "asymmetry": 0.43, "Vzz_axis": "at 77° to its shortest bond (to Si)"}, "Ir4": {"isomer_shift_mm_per_s": 0.07, "quadrupole_splitting_mm_per_s": -2.22, "Vzz_1e21_V_per_m2": -13.3, "asymmetry": 0.73, "Vzz_axis": "at 56° to its shortest bond (to Si)"}}, "mean_isomer_shift_mm_per_s": 0.11}, "ground_state": {"method": "r²SCAN", "program": "dft", "energy_above_hull_meV_per_atom": 67, "magnetic_order": "none"}, "notes_on_the_results": {"notes": ["The parameters are for atoms at rest. Velocities are for the γ ray of 73 keV. The splitting has the sign of eQVzz, for the ground level's tabulated quadrupole moment Q of +751 mb (Stone, IAEA, INDC(NDS)-0833, 2021). A site's number counts its element's sites in the structure's order.", "By Löwdin's projections in the DFT code, Ir1's d orbitals hold 8.07 electrons, and dxy + dx²−y² − (dxz + dyz)/2 − dz² is −0.07, with z along the axis of Vzz; Ir2's d orbitals hold 8.09 electrons, and dxy + dx²−y² − (dxz + dyz)/2 − dz² is −0.10, with z along the axis of Vzz; Ir3's d orbitals hold 8.12 electrons, and dxy + dx²−y² − (dxz + dyz)/2 − dz² is +0.10, with z along the axis of Vzz. These counts move charge from anions to cations, so they compare only between sites with like neighbours, and to about 0.03 electron. A positive imbalance makes Vzz more positive, but uneven p orbitals, which aren't counted, often outweigh it.", "The isomer shift is against Ir metal, from the density at the nucleus by a straight line that is fitted to the measured shifts of 7 sites. So few sites make the known error itself unsure, and five of them are complex ions, which we calculated in salts of our own choice."]}, "run_times": {"this_property": ["r²SCAN single point with electric field gradients (14 atoms, 882 k-points): 42 s on 16 vCPUs (Intel Xeon).", "r²SCAN single point with electric field gradients on a coarser k-mesh as a check (14 atoms, 384 k-points): 56 s on 4 vCPUs (Intel Xeon).", "r²SCAN single point (14 atoms, 384 k-points): 18 s on 16 vCPUs (AMD EPYC).", "Together these used 20 vCPU-minutes."]}}